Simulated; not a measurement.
{"formula": "CaO", "space_group": "Fm-3m", "property": "the optical frequencies, with the atoms that move in each", "method": {"name": "lattice dynamics at Γ, starting from the crystal as relaxed in vdW-DF-cx", "program": "VASP 6.6.1", "run_in": "vdW-DF-cx", "as_run": ["VASP calculated the vibrations at Γ from displacements in vdW-DF-cx, for the relaxed crystal."], "in_general": "The harmonic frequencies at the zone centre of the primitive cell are calculated in the ground state's own method and magnetic order, for a metal or an insulator. They leave out the longitudinal shift, anharmonicity and the rest of the zone, so they can't show that a crystal is stable. Against 15 or more crystals' measurements, r²SCAN's and HSE06's highest frequency was typically 2 or 3% off, more if soft. Our DFT code gives the force constants, or VASP the forces on displaced atoms, from which our own scripts take them. The scripts impose the crystal's symmetry and the acoustic sum rule, and find the modes."}, "notes": ["VASP calculated the vibrations at Γ from displacements in vdW-DF-cx, for the relaxed crystal."], "values": {"lowest_optical_vibration_at_Γ_in_cm⁻¹": 281, "highest_vibration_at_Γ_without_the_longitudinal_shift_in_cm⁻¹": 281}, "structure": {"cell": {"a": 4.774}, "sites": [["Ca", "4a", 0, 0, 0], ["O", "4b", 0.5, 0.5, 0.5]], "relaxed_in": "vdW-DF-cx", "starting_structure": "a measured one from the Crystallography Open Database"}, "notes_on_the_results": {"notes": ["Optical vibrations at Γ in cm⁻¹: 281 (×3). Its kinetic energy is 71% O and 29% Ca. In a polar crystal these are the transverse frequencies.", "Each element's frequency in cm⁻¹, if one of its atoms moved in every primitive cell, all in step, with the other atoms held, as a root mean square over sites and directions: Ca 150 and O 238. That leaves out the forces between an atom and its own copies, the nearest 3.4 Å away, so an atom that moved alone could be far faster. The root mean square of all the frequencies at Γ, with the three acoustic ones as zero, is 199 cm⁻¹."]}, "run_times": {"this_calculation": ["VASP, vdW-DF-cx forces in one displaced cell for Γ phonons, 2 runs (2 atoms, 7×7×7 k-mesh): 14 to 15 s each on 16 vCPUs."]}}